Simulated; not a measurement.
{"formula": "ScAl7N8", "space_group": "Cm", "property": "surface energy and band edges", "of": {"face": "(0 2 1)", "terminations": ["Al4N3, with N at 0.12 Å beneath it as cut", "ScAl3N4, with N at 0.80 Å beneath it as cut"]}, "method": {"name": "r²SCAN on a slab, with HSE06 for the band edges that are marked so", "program": "dft", "known_error": "In our tests on ten faces, ionisation energies were on average 0.4 eV off in HSE06 and 0.8 in r²SCAN, and up to 1.1 and 1.7 too low (MgO), and seven faces' affinities 0.3 and 0.4 eV off on average, and up to 0.9 and 1.2; the surface energy is untested."}, "notes": ["The band edges are the crystal's own, and leave out the face's states in the gap, which either side may hold.", "The cut breaks 11.0 Al–N (1.87 to 1.93 Å) and 1.6 Sc–N (2.02 Å) bonds per nm², for the two new faces together.", "The slab's two sides differ, so its energy and stress are their means, and any pair of numbers is in the order of the terminations.", "The slab is bare and stoichiometric. A learned potential (PET-OMat) chose its cut and starting positions, from which r²SCAN relaxed it, with its middle held. A reconstruction may have been missed.", "The remaining notes are on the crystal's structure and ground state.", "The gap in r²SCAN is typically 20 to 30% too narrow, by our tests."], "caution": "Some of these results are doubtful; see the notes after them.", "structure": {"cell": {"a": 10.037, "b": 6.321, "c": 7.426, "beta": 132.42}, "sites": [["Sc", "2a", 0, 0, 0], ["Al", "2a", 0.0914, 0, 0.6677], ["Al", "2a", 0.5068, 0, 0.0055], ["Al", "2a", 0.5827, 0, 0.6645], ["Al", "4b", 0.2544, 0.253, 0.5017], ["Al", "4b", 0.3413, 0.2476, 0.1728], ["N", "2a", 0.2063, 0, 1.0004], ["N", "2a", 0.2828, 0, 0.6683], ["N", "2a", 0.7004, 0, 0.0034], ["N", "2a", 0.762, 0, 0.6476], ["N", "4b", 0.0329, 0.2643, 0.1804], ["N", "4b", 0.4455, 0.2523, 0.5033]], "relaxed_in": "r²SCAN", "starting_structure": "an ordered model of a disordered alloy, made by putting other elements into a structure from the Materials Project or the Crystallography Open Database and relaxing it with the learned potential PET-OMat", "slab": {"atoms": 96, "thickness_A": 16.4, "surface_cell": {"a": 6.33, "b": 10.04, "gamma": 90.1}}}, "values": {"mean_surface_energy_J_per_m2": 2.1, "ionisation_energy_eV": [6.37, 5.27], "electron_affinity_eV": [1.72, 0.63], "ionisation_energy_hse06_eV": [6.87, 5.72], "electron_affinity_hse06_eV": [1.53, 0.38], "filled_surface_states_above_valence_top_eV": 0.77, "empty_surface_states_below_conduction_bottom_eV": 1.29, "mean_tensile_surface_stress_averaged_over_directions_N_per_m": -1.0, "outer_atoms_move_out_from_slab_middle_A": [{"N": {"least": -0.16, "greatest": 0.0}, "Al": -0.31}, {"Al": {"least": -0.4, "greatest": -0.22}, "N": -0.12, "Sc": 0.22}]}, "ground_state": {"method": "r²SCAN", "program": "dft", "energy_above_hull_meV_per_atom": 84, "magnetic_order": "none"}, "notes_on_the_results": {"notes": ["The surface stress isn't converged with thickness: a thinner slab gives -0.7 N/m."]}, "run_times": {"this_property": ["The learned potential PET-OMat, first guess at the structure, which DFT may not use (16 atoms): 8 s on 4 vCPUs (Intel Xeon).", "The learned potential PET-OMat, screening and relaxations of candidate slabs, 4 runs (at most 128 atoms): from 62 s (1 face) to 7.9 min (14 faces) on 16 vCPUs (Intel Xeon), summing to 13 min.", "r²SCAN single point, 16 runs: from 10 s (48 atoms, 16 k-points, cell with vacuum) to 3.8 min (80 atoms, 90 k-points, cell with vacuum) on 16 vCPUs (AMD EPYC), summing to 16 min.", "r²SCAN single point, 7 runs: from 11 s (16 atoms, 80 k-points) to 55 s (64 atoms, 8 k-points, cell with vacuum) on 4 vCPUs, summing to 2.6 min.", "r²SCAN relaxation in a fixed cell (32 atoms, 9 k-points, cell with vacuum, 5 steps): 40 s on 4 vCPUs (Intel Xeon Platinum 8259CL).", "r²SCAN relaxation in a fixed cell, 6 runs (cell with vacuum): from 17 s (48 atoms, 9 k-points, 5 steps) to 2.4 min (80 atoms, 42 k-points, 5 steps) on 16 vCPUs (AMD EPYC), summing to 4.9 min.", "r²SCAN single point with band energies, 2 runs (cell with vacuum): 34 s (48 atoms, 16 k-points, bands at 24 k-points) and 59 s (96 atoms, 8 k-points, bands at 17 k-points) on 16 vCPUs (AMD EPYC).", "r²SCAN single point with band energies, 2 runs (16 atoms, bands at 1 k-point): 6 s (32 k-points) and 7 s (45 k-points) on 4 vCPUs (AMD EPYC).", "HSE06 single point with band energies (16 atoms, 32 k-points, bands at 3 k-points): 11 s on 16 vCPUs (AMD EPYC).", "HSE06 single point, 3 runs (cell with vacuum): from 1.9 min (32 atoms, 9 k-points) to 20 min (48 atoms, 16 k-points) on 16 vCPUs (AMD EPYC), summing to 30 min.", "Together these used 18 vCPU-hours.", "These runs were for 5 cuts of its faces together."]}}